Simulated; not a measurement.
{"formula": "YAmN2", "space_group": "R-3m", "property": "relaxed structure and formation energy", "method": {"name": "r²SCAN", "program": "dft", "known_error": "On compounds of Pa to Cm in our tests, with or without rVV10, it missed over 50 measured formation enthalpies by 0.07 to 0.08 eV per atom and 147 volumes by 2.2% on average."}, "notes": ["DFT took every step of the relaxation. No distortion of lower symmetry was looked for, except any that an order of spins or orbitals brings, so the crystal may be unstable against one.", "The values with spin–orbit coupling rest on a further run, with no atom moved and the spins started along c. All the others leave it out. With Pa to Cm we haven't tested the coupling's effect on the formation energy against measurement, and it can differ much between functionals and between programs.", "The hull is built from a list of measured and predicted phases of these elements, in the same method. Most of those were relaxed by a learned potential and then loosely by DFT, which in a few left the potential's cell as it was.", "In our tests the cohesive energies of 22 transition metals missed by 0.4 eV per atom on average, and a compound carries its elements' errors in proportion.", "In our tests the cohesive energies of Th to Cm missed by up to 1 eV per atom.", "The density takes Am's mass number as 243.", "The states at the Fermi level are averaged over about 0.1 eV.", "Our list of phases has no other structure of this formula, so none was compared.", "Nearly all the compounds of Am from which the hull is built are copies of like elements' compounds, so a missing competing phase is likelier than usual.", "A partly filled 5f shell has several states in r²SCAN, and a calculation can end in one that is up to 0.1 eV per atom above the lowest, with another gap and another ranking of the magnetic orders. In our tests, r²SCAN's volumes for metals with moments on americium ran from 4 to 15% too large. In our tests against measurement, r²SCAN bound trivalent americium too weakly, by about 0.8 eV for each Am atom, and tetravalent by 0.4. So it can make americium divalent where it really isn't.", "The moments on americium are the spins alone, without the orbital moment. In trivalent americium, the usual kind, the orbital moment cancels the spin, so americium may really have no moment.", "Americium has no stable isotope, so this crystal is radioactive.", "DFT can miss strong correlation in the 5f bands of americium, so the real states at the Fermi level may be quite different.", "r²SCAN can give a metal moments that are too large, or that the real one lacks, and can choose the wrong order."], "structure": {"cell": {"a": 3.495, "c": 17.14}, "sites": [["Y", "3a", 0, 0, 0], ["Am", "3b", 0, 0, 0.5], ["N", "6c", 0, 0, 0.2508]], "relaxed_in": "r²SCAN", "before_relaxation": {"source": "a guess, made by putting other elements into another crystal's structure, with its cell estimated from like compounds, by learned potentials and a fit to DFT's volumes", "space_group": "R-3m", "cell": {"a": 3.493, "c": 17.187}, "sites": [["Y", "3a", 0, 0, 0], ["Am", "3b", 0, 0, 0.5], ["N", "6c", 0, 0, 0.2489]]}}, "values": {"formation_energy_eV_per_atom": -1.599, "energy_above_hull_meV_per_atom": 29, "cohesive_energy_eV_per_atom": 5.6, "band_gap_eV": 0.0, "states_at_fermi_level_per_eV_per_atom": 0.49, "unenhanced_sommerfeld_coefficient_mJ_per_K2_per_mol_of_atoms": 1.15, "density_g_per_cm3": 9.89, "volume_Å3_per_atom": 15.11, "magnetic_order": "ferromagnetic", "kind_of_order_is_decided_in_this_method": true, "net_moment_μB_per_formula_unit": 6.0, "formation_energy_with_spin_orbit_eV_per_atom": -1.658, "band_gap_with_spin_orbit_eV": 0.0, "states_at_fermi_level_with_spin_orbit_per_eV_per_atom": 0.63, "dimensions_of_bonding": 3, "is_polar": false, "nearest_neighbours_Å": {"Y–N": 2.46, "Am–N": 2.48}, "neighbours": {"Y": "6 N at 2.46 Å, 6 Y at 3.50 Å and 6 Am at 3.50 Å [YN₆ octahedron]", "Am": "6 N at 2.48 Å, 6 Am at 3.50 Å and 6 Y at 3.50 Å [AmN₆ octahedron]", "N": "3 Y at 2.46 Å and 3 Am at 2.48 Å"}, "lowest_mixture_of_other_formulas": [{"formula": "YN", "space_group": "Fm-3m", "share_of_atoms": 0.5, "formation_energy_eV_per_atom": -1.959, "structure_is_from": "the Materials Project"}, {"formula": "AmN", "space_group": "Fm-3m", "share_of_atoms": 0.5, "formation_energy_eV_per_atom": -1.298, "structure_is_by_analogy": true}], "energy_above_that_mixture_meV_per_atom": 29}, "notes_on_the_results": {"notes": ["Through its 6 N, Y shares edges with 6 Y and 6 Am, and corners with 6 Am. Through its 6 N, Am shares edges with 6 Y and 6 Am, and corners with 6 Y.", "The formation energy is relative to hcp Y (ferromagnetic in r²SCAN, unlike the real metal; the moments lower that metal by about 40 meV per Y atom), distorted double hcp Am (antiferromagnetic in r²SCAN, unlike the real metal) and N₂ molecules.", "The relaxed crystal is itself among the listed phases, one built by analogy with a form of YPuN₂."]}, "run_times": {"relaxation_and_ground_state": ["r²SCAN single point, 9 runs (spin-polarised): from 11 s (4 atoms, 500 k-points, light settings) to 1.7 min (8 atoms, 784 k-points) on 4 vCPUs (Intel Xeon), summing to 6.3 min.", "r²SCAN single point, 5 runs (16 atoms, spin-polarised): from 16 s (128 k-points, light settings) to 2.0 min (1,024 k-points) on 16 vCPUs (Intel Xeon), summing to 4.2 min.", "r²SCAN relaxation (4 atoms, 784 k-points, spin-polarised, 7 steps): 2.0 min on 4 vCPUs (Intel Xeon).", "r²SCAN relaxation, 5 runs (spin-polarised): from 46 s (8 atoms, 432 k-points, 4 steps) to 7.1 min (16 atoms, 1,024 k-points, 5 steps) on 16 vCPUs (Intel Xeon), summing to 14 min.", "r²SCAN single point with band energies, 2 runs (4 atoms, 4,096 k-points, spin-polarised): 25 s (bands at 396 k-points) and 46 s (bands at 5 k-points) on 16 vCPUs (Intel Xeon).", "r²SCAN single point with density of states (4 atoms, 2,916 k-points, spin-polarised): 22 s on 16 vCPUs (Intel Xeon).", "r²SCAN+SOC single point with density of states (4 atoms, 2,916 k-points): 1.8 min on 16 vCPUs (Intel Xeon).", "Together these used 6.2 vCPU-hours."]}}